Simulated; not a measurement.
{"formula": "HfTiPt6", "space_group": "P4/mmm", "property": "optical response and colour of a metal", "method": {"name": "r²SCAN", "program": "dft", "known_error": "In our tests on 21 metals, its reflectance near 633 nm missed the measured one by 4 percentage points in the median, but by 19 to 28 in copper, TiN and AuAl₂, and in an earlier test by 38 in VN."}, "notes": ["The spectrum is that of independent particles, without local fields or spin–orbit coupling. The free electrons' damping isn't calculated, but taken as 0.1 eV. The transitions between bands are smeared by 0.1 eV, and their lifetimes, which would smooth peaks and dips, are left out.", "A reflectance is a flat surface's at normal incidence, and the colour is that of its mirror reflection in daylight. They and ε are means over polarisations. The film is free-standing and has that mean ε, and the sunlight is AM1.5G. The sphere is far smaller than the wavelength, and a value for a range is a mean over photon energy. The dip is the lowest clear local minimum from 390 to 750 nm, and its place is only rough.", "The lowest plasmon is taken as the first energy at which ε₁ rises through zero with an ε₂ under 2, or under 5 if that zero is sharp."], "structure": {"cell": {"a": 3.967, "c": 7.923}, "sites": [["Hf", "1a", 0, 0, 0], ["Ti", "1b", 0, 0, 0.5], ["Pt", "1c", 0.5, 0.5, 0], ["Pt", "1d", 0.5, 0.5, 0.5], ["Pt", "4i", 0, 0.5, 0.2561]], "relaxed_in": "r²SCAN", "starting_structure": "a calculated one from the Alexandria database"}, "values": {"unscreened_plasma_energy_of_free_electrons_eV": 1.92, "least_unscreened_plasma_energy_over_polarisations_eV": 1.87, "polarisation_of_plasmon_and_onset": "none, as they are those of the mean ε", "lowest_plasmon_eV": null, "interband_onset_eV": null, "reflectance_percent": {"450 nm": 60, "550 nm": 61, "633 nm": 59, "650 nm": 59}, "permittivity_at_633_nm": {"ε1": 24, "ε2": 38}, "dip_in_reflectance": {"wavelength_nm": 410, "reflectance_percent": 58}, "interband_ε2": {"0.5 eV": 22, "0.75 eV": 18, "1 eV": 27, "1.25 eV": 30, "1.5 eV": 25, "2 eV": 38, "3 eV": 28, "5 eV": 8.8}, "colour_CIELAB": {"L*": 82, "a*": -3, "b*": 1, "C*": 3}, "sunlight_absorbed_by_an_opaque_piece_percent": 42, "daylight_through_a_10_nm_film_percent": 9, "width_of_hyperbolic_range_eV": 0.0, "absorption_of_a_small_sphere_in_water_um2_per_um3": {"400 to 700 nm": 6.8, "700 to 1350 nm": 2.1}, "mean_interband_ε2_from_800_to_2500_nm": 24}, "ground_state": {"method": "r²SCAN", "program": "dft", "energy_above_hull_meV_per_atom": 9, "magnetic_order": "none"}, "notes_on_the_results": {"notes": ["The mean ε₁ first rises through zero at 0.24 eV, but with an ε₂ of 42 that is too damped to count as a plasmon. The mean ε has no plasmon up to 24 eV.", "Up to 8 eV, the mean ε₂ of the transitions between bands has a local peak of 43 at 2.3 eV. It is already over 1 at 0.3 eV, the lowest energy that is looked at, so no onset is given.", "The absorption of a small sphere of it in water has no strong, clear peak between 0.5 and 5 eV, but rises to 59 μm² per μm³ by 5 eV. The sphere's plasmon needs ε₁ near −3.5 and a small ε₂.", "From 2.51 eV to 2.63 eV, ε₁ is negative for one polarisation and positive for another, and that is the widest of several such stretches. But to count as hyperbolic it has to be larger in size than ε₂ in both, and no such range is 0.05 eV wide. Within that stretch it comes nearest at 2.56 eV, where ε is 3.5 + 34i across c and −1.5 + 36i along c."]}, "run_times": {"this_property": ["r²SCAN single point with independent-particle optics (8 atoms, 486 k-points, 154 bands, k·p interpolation between the k-points): 2.8 min on 4 vCPUs (AMD EPYC)."]}}